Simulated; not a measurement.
{"material": "Zn on CdS(000-1)", "family": "semiconductors under one contact", "design": {"semiconductor": "CdS", "face": "(000-1)", "contact": "Zn"}, "name": "Zn on CdS(000-1)", "semiconductor": "CdS", "semiconductor_face": "(000-1)", "contact": "Zn", "contact_structure": "hcp", "contact_space_group": "P6_3/mmc", "spin": "none, so any magnetic order is left out", "terminating_element": null, "segregated_element": null, "method": "Periodic cells of alternating semiconductor and contact, each with two interfaces and its own orientation of the contact, which takes the strain. The learned potential PET-MAD chose each cell's endings and arrangement. Our DFT code then relaxed all but the semiconductor's middle in r²SCAN (PAW, 480 eV). A barrier joins r²SCAN's Fermi level to the bulk's HSE06 band edges through the electrostatic potential in that middle, with spin–orbit coupling in the valence edge. It is the named face's, and the interface energy is the mean of that face's and the opposite one's. The interface energy is against the bulk semiconductor and the strained contact, whose strain energy is the learned potential's, at the chemical potentials given, which are in the middle of any range that is left free, and against the pure element for any added atoms. That with no reservoir has each cell at the potentials that favour it least, of those that the two crystals allow. A relaxation has settled once its forces are under 0.12 eV/Å and the next step promises under 0.03 eV, or once they are under 0.35 eV/Å and two steps have gained under 0.03 eV.", "check_against_measurements": {"summary": "The calculated electron barriers were compared with 84 published values, for cleanly laid metals and a few silicides on 16 semiconductors, and their difference between two semiconductors under one contact was 0.42 eV off (root mean square), or 0.38 eV without two partly finished cases. Diamond, SiC, GaN and ZnO were then set aside, as their barriers had been 0.6 to 1.2 eV off in separate checks of changing the contact, and on the other eleven it was 0.30 eV off, against 0.58 eV for predicting none, with barriers that were 0.16 eV too low on average, and nearly 0.4 eV on ZnS, ZnTe and CdTe. The difference between two contacts on one III–V crystal was worse than predicting none, and so was that between two nitrides or other such compounds on Si or Ge. On Ge, counting a later comparison, six of the seven contacts that were calculated under 0.35 eV measure 0.49 to 0.60. The ordered alloys, InAs, GaSb, AlSb, AlP, BP, BAs, BeTe, CdSe, the polar faces of CdS, compound contacts on any of these but Si and Ge, hole barriers, interface energies and the effect of changing the face are unchecked.", "properties": {"electron barrier": {"bar": "missed, with an error in a change of 0.42 eV, against a bar of 0.40 and 1.50 for predicting no change, once two partly finished cases are counted", "least_change_taken_as_resolved": "0.45 eV"}}, "failed": {"a barrier's change between two contacts on one III–V crystal": "an error in a change of 0.22 eV, against a bar of 0.40 and 0.17 for predicting no change", "a barrier's change between two nitrides or other such compounds on Si or Ge": "an error in a change of 0.36 eV, against a bar of 0.40 and 0.26 for predicting no change"}}, "notes": ["on this polar face the barrier is rough, as the potential's slope in the semiconductor's middle is followed in a straight line to the face", "every interface is clean and at 0 K; the search lets the outer 3 to 4 Å of each crystal mix, which for a reactive metal can take up most or all of the contact, as that may be only 11 Å thick", "the search is short and can miss the lowest arrangement, and the barriers have no image lowering or band bending", "the k-mesh is shifted to leave out the zone's centre, so states at a band's very edge aren't sampled; a negative barrier means that the Fermi level lies in the band, and its size is rough", "VASP supplied the band edges' small steps from the k-mesh to the true extrema, and the spin–orbit shift", "the search could add or remove outer atoms, so the element that meets the contact needn't be the one that usually ends this face"], "caution": "Some of these results are doubtful; see the notes after them.", "electron_barrier_eV": -0.17, "hole_barrier_eV": 2.33, "hse06_band_gap_eV": 2.16, "interface_energy_J_per_m2": 0.14, "interface_energy_with_no_reservoir_J_per_m2": 0.84, "values_are": "means over the cells", "cells_without_a_result": 0, "barrier_standard_error_eV": 0.1, "barrier_standard_error_is": "from the 0.14 eV by which such a contact's cells usually scatter", "chemical_potentials_against_the_elements_eV": {"Cd": -0.81, "S": -0.81, "Zn": 0.0}, "cells": [{"contact_face": "(0001)", "contact_strains_percent": [3.9, 3.9], "area_angstrom2": 45.2, "formula": "Cd21S27Zn46", "electron_barrier_eV": -0.17, "hole_barrier_eV": 2.33, "interface_energy_J_per_m2": -0.08, "rough_electron_barrier_at_the_opposite_face_eV": 0.57, "k_mesh": [4, 4, 1], "largest_force_eV_per_angstrom": 0.052, "relaxation_settled": true, "thickest_mixed_layer_angstrom": 0.6, "contact_atoms": 46, "contact_atoms_over_3.6_angstrom_from_the_semiconductors": 31, "structure_from_the_learned_potential": {"lattice_angstrom": [[6.256, 3.612, 0.0], [-6.256, 3.612, 0.0], [1.153, -1.671, 42.096]], "species": ["Zn", "Zn", "Zn", "Zn", "Zn", "Zn", "Zn", "S", "Zn", "Zn", "Zn", "Zn", "S", "S", "S", "Cd", "Cd", "Cd", "S", "S", "S", "Cd", "Cd", "Cd", "S", "S", "S", "Cd", "Cd", "Cd", "S", "S", "S", "Cd", "Cd", "Cd", "S", "S", "S", "Cd", "Cd", "Cd", "S", "S", "S", "Cd", "Cd", "Cd", "S", "S", "S", "Cd", "Cd", "Cd", "S", "S", "S", "Zn", "Zn", "Zn", "S", "S", "Zn", "Zn", "Zn", "Zn", "Zn", "Zn", "Zn", "Zn", "Zn", "Zn", "Zn", "Zn", "Zn", "Zn", "Zn", "Zn", "Zn", "Zn", "Zn", "Zn", "Zn", "Zn", "Zn", "Zn", "Zn", "Zn", "Zn", "Zn", "Zn", "Zn", "Zn", "Zn"], "cartesian_positions_angstrom": [[5.61, 3.459, -15.021], [2.834, 4.028, -14.944], [-1.418, 2.497, -14.611], [1.159, 1.894, -14.816], [-4.22, 3.035, -14.782], [-2.421, 5.099, -14.578], [0.223, 4.539, -14.7], [-1.983, 1.377, -12.398], [1.926, 5.011, -12.607], [-1.001, 6.427, -12.543], [-4.122, 4.799, -12.438], [-0.86, 3.194, -11.723], [1.33, 3.141, -11.366], [-5.295, 3.12, -11.365], [-2.145, 4.92, -11.163], [0.038, 7.164, -8.951], [2.086, 3.604, -8.919], [-2.131, 3.706, -8.718], [4.192, 4.823, -8.206], [0.026, 4.81, -8.03], [2.019, 1.231, -8.017], [-4.17, 4.816, -5.5], [-2.085, 1.204, -5.5], [0.0, 4.816, -5.5], [-2.085, 3.612, -4.666], [0.0, 0.0, -4.666], [2.085, 3.612, -4.666], [-2.085, 3.612, -2.112], [0.0, 0.0, -2.112], [2.085, 3.612, -2.112], [-4.17, 4.816, -1.277], [-2.085, 1.204, -1.277], [0.0, 4.816, -1.277], [-4.17, 4.816, 1.277], [-2.085, 1.204, 1.277], [0.0, 4.816, 1.277], [-2.085, 3.612, 2.112], [0.0, 0.0, 2.112], [2.085, 3.612, 2.112], [-2.085, 3.612, 4.666], [0.0, 0.0, 4.666], [2.085, 3.612, 4.666], [-4.17, 4.816, 5.5], [-2.085, 1.204, 5.5], [0.0, 4.816, 5.5], [4.162, 4.816, 8.034], [-4.18, 4.806, 8.033], [0.002, 4.812, 8.034], [-2.086, 3.616, 8.876], [-0.013, 7.22, 8.882], [2.085, 3.6, 8.882], [-2.077, 3.628, 11.398], [6.219, 3.613, 11.404], [2.089, 3.578, 11.402], [0.03, 4.814, 12.254], [-4.192, 4.776, 12.262], [4.138, 4.842, 12.26], [0.351, 4.685, 14.541], [-2.172, 1.585, 14.546], [-4.463, 4.564, 14.552], [-2.096, 6.019, 14.995], [-0.009, 2.402, 15.146], [2.072, 6.01, 15.849], [-2.815, 4.379, 16.576], [-0.328, 6.179, 16.588], [3.14, 3.854, 16.588], [-0.027, 2.401, 17.539], [1.358, 4.651, 18.219], [-4.973, 3.706, 18.2], [-2.627, 2.45, 18.254], [-1.18, 4.659, 18.558], [2.499, 2.292, 18.553], [4.917, 3.888, 18.586], [2.054, 5.989, 20.502], [-2.504, 4.457, 20.704], [1.073, 1.3, 20.579], [-1.486, 1.924, 20.659], [-0.6, 6.409, 20.759], [3.023, 3.493, 20.714], [0.341, 3.86, 20.549], [3.286, 5.007, 22.823], [-1.219, 3.398, 22.872], [-3.954, 3.911, 22.793], [-0.358, 0.799, 22.997], [0.602, 5.405, 22.817], [-2.109, 5.958, 22.918], [1.457, 2.828, 22.798], [2.056, 5.98, 24.971], [-2.392, 4.369, 25.069], [1.238, 1.347, 25.086], [-1.498, 1.86, 25.232], [-0.672, 6.54, 25.144], [2.899, 3.462, 24.958], [0.266, 3.844, 24.972]]}, "structure_relaxed_in_r2scan": {"lattice_angstrom": [[6.256, 3.612, 0.0], [-6.256, 3.612, 0.0], [1.086, -1.562, 42.062]], "species": ["Zn", "Zn", "Zn", "Zn", "Zn", "Zn", "Zn", "S", "Zn", "Zn", "Zn", "Zn", "S", "S", "S", "Cd", "Cd", "Cd", "S", "S", "S", "Cd", "Cd", "Cd", "S", "S", "S", "Cd", "Cd", "Cd", "S", "S", "S", "Cd", "Cd", "Cd", "S", "S", "S", "Cd", "Cd", "Cd", "S", "S", "S", "Cd", "Cd", "Cd", "S", "S", "S", "Cd", "Cd", "Cd", "S", "S", "S", "Zn", "Zn", "Zn", "S", "S", "Zn", "Zn", "Zn", "Zn", "Zn", "Zn", "Zn", "Zn", "Zn", "Zn", "Zn", "Zn", "Zn", "Zn", "Zn", "Zn", "Zn", "Zn", "Zn", "Zn", "Zn", "Zn", "Zn", "Zn", "Zn", "Zn", "Zn", "Zn", "Zn", "Zn", "Zn", "Zn"], "cartesian_positions_angstrom": [[5.692, 3.449, -14.842], [3.081, 3.973, -14.738], [-1.363, 2.462, -14.79], [1.3, 1.84, -14.793], [-4.098, 2.946, -14.724], [-2.295, 5.003, -14.363], [0.37, 4.466, -14.673], [-2.167, 1.557, -11.546], [2.001, 5.072, -12.454], [-1.284, 6.843, -12.337], [-4.201, 4.923, -12.27], [-0.948, 3.314, -12.335], [1.141, 3.225, -11.382], [-5.426, 3.193, -11.432], [-2.146, 4.969, -11.261], [0.027, 7.161, -8.94], [2.053, 3.567, -8.928], [-2.104, 3.58, -8.926], [4.171, 4.76, -8.09], [-0.016, 4.777, -8.036], [2.073, 1.17, -8.038], [-4.17, 4.816, -5.5], [-2.085, 1.204, -5.5], [0.0, 4.816, -5.5], [-2.085, 3.612, -4.666], [0.0, 0.0, -4.666], [2.085, 3.612, -4.666], [-2.085, 3.612, -2.112], [0.0, 0.0, -2.112], [2.085, 3.612, -2.112], [-4.17, 4.816, -1.277], [-2.085, 1.204, -1.277], [0.0, 4.816, -1.277], [-4.17, 4.816, 1.277], [-2.085, 1.204, 1.277], [0.0, 4.816, 1.277], [-2.085, 3.612, 2.112], [0.0, 0.0, 2.112], [2.085, 3.612, 2.112], [-2.085, 3.612, 4.666], [0.0, 0.0, 4.666], [2.085, 3.612, 4.666], [-4.17, 4.816, 5.5], [-2.085, 1.204, 5.5], [0.0, 4.816, 5.5], [4.165, 4.809, 8.04], [-4.177, 4.799, 8.038], [0.0, 4.804, 8.04], [-2.087, 3.606, 8.88], [-0.01, 7.211, 8.879], [2.086, 3.592, 8.876], [-2.081, 3.596, 11.42], [6.234, 3.598, 11.418], [2.084, 3.564, 11.414], [0.023, 4.794, 12.24], [-4.185, 4.764, 12.265], [4.143, 4.81, 12.251], [0.375, 4.67, 14.526], [-2.172, 1.558, 14.546], [-4.524, 4.509, 14.549], [-2.034, 6.002, 15.052], [-0.025, 2.391, 15.116], [2.079, 5.973, 15.792], [-2.924, 4.412, 16.583], [-0.298, 6.068, 16.623], [3.144, 3.834, 16.59], [0.033, 2.333, 17.479], [1.312, 4.602, 18.236], [-5.015, 3.665, 18.263], [-2.645, 2.396, 18.179], [-1.207, 4.507, 18.541], [2.531, 2.279, 18.551], [4.93, 3.888, 18.56], [2.076, 5.977, 20.524], [-2.468, 4.454, 20.749], [1.134, 1.328, 20.635], [-1.497, 1.904, 20.657], [-0.603, 6.448, 20.727], [2.997, 3.459, 20.741], [0.29, 3.904, 20.645], [3.278, 5.029, 22.817], [-1.218, 3.424, 22.943], [-3.935, 3.984, 22.84], [-0.327, 0.875, 22.906], [0.596, 5.486, 22.829], [-2.089, 6.003, 22.879], [1.44, 2.92, 22.882], [2.084, 6.003, 24.985], [-2.374, 4.495, 25.092], [1.185, 1.406, 25.065], [-1.526, 1.909, 25.125], [-0.629, 6.526, 25.07], [2.971, 3.43, 24.994], [0.268, 3.928, 25.09]]}}, {"contact_face": "(0001)", "contact_strains_percent": [5.8, 5.8], "area_angstrom2": 60.2, "formula": "Cd28S33Zn54", "electron_barrier_eV": -0.16, "hole_barrier_eV": 2.33, "interface_energy_J_per_m2": 0.37, "rough_electron_barrier_at_the_opposite_face_eV": 0.24, "k_mesh": [4, 4, 1], "largest_force_eV_per_angstrom": 0.05, "relaxation_settled": true, "thickest_mixed_layer_angstrom": 0.6, "contact_atoms": 54, "contact_atoms_over_3.6_angstrom_from_the_semiconductors": 35, "structure_from_the_learned_potential": {"lattice_angstrom": [[8.341, 0.0, 0.0], [4.17, 7.223, 0.0], [5.033, 1.664, 39.716]], "species": ["Zn", "Zn", "Zn", "Zn", "Zn", "Zn", "Zn", "Zn", "Zn", "Zn", "Zn", "Zn", "Zn", "Zn", "S", "S", "S", "S", "Cd", "Cd", "Cd", "Cd", "S", "S", "S", "S", "Cd", "Cd", "Cd", "Cd", "S", "S", "S", "S", "Cd", "Cd", "Cd", "Cd", "S", "S", "S", "S", "Cd", "Cd", "Cd", "Cd", "S", "S", "S", "S", "Cd", "Cd", "Cd", "Cd", "S", "S", "S", "S", "Cd", "Cd", "Cd", "Cd", "S", "S", "S", "S", "Cd", "Cd", "Cd", "Cd", "S", "S", "S", "S", "Zn", "Zn", "Zn", "Zn", "S", "Zn", "Zn", "Zn", "Zn", "Zn", "Zn", "Zn", "Zn", "Zn", "Zn", "Zn", "Zn", "Zn", "Zn", "Zn", "Zn", "Zn", "Zn", "Zn", "Zn", "Zn", "Zn", "Zn", "Zn", "Zn", "Zn", "Zn", "Zn", "Zn", "Zn", "Zn", "Zn", "Zn", "Zn", "Zn", "Zn"], "cartesian_positions_angstrom": [[3.032, 0.604, -14.775], [7.327, 3.033, -14.779], [8.694, 0.672, -14.702], [11.45, 5.379, -14.691], [10.046, 2.942, -14.674], [4.486, 2.986, -14.647], [5.903, 0.608, -14.702], [8.729, 5.369, -14.649], [5.802, 5.406, -14.619], [7.243, 1.744, -12.598], [3.156, 1.842, -12.572], [7.263, 5.405, -12.552], [10.146, 6.141, -12.443], [4.424, 4.643, -12.423], [2.409, 3.757, -11.456], [12.152, 7.044, -11.474], [8.216, 7.186, -11.382], [6.368, 3.6, -11.368], [2.192, 3.599, -8.901], [12.418, 7.223, -8.92], [8.272, 7.215, -8.791], [6.324, 3.627, -8.784], [2.001, 1.204, -8.089], [8.436, 4.8, -8.062], [6.2, 1.212, -8.053], [4.231, 4.84, -8.049], [6.256, 1.204, -5.5], [8.341, 4.816, -5.5], [2.085, 1.204, -5.5], [4.17, 4.816, -5.5], [0.0, 0.0, -4.666], [10.426, 3.612, -4.666], [8.341, 7.223, -4.666], [6.256, 3.612, -4.666], [0.0, 0.0, -2.112], [10.426, 3.612, -2.112], [8.341, 7.223, -2.112], [6.256, 3.612, -2.112], [6.256, 1.204, -1.277], [8.341, 4.816, -1.277], [2.085, 1.204, -1.277], [4.17, 4.816, -1.277], [6.256, 1.204, 1.277], [8.341, 4.816, 1.277], [2.085, 1.204, 1.277], [4.17, 4.816, 1.277], [0.0, 0.0, 2.112], [10.426, 3.612, 2.112], [8.341, 7.223, 2.112], [6.256, 3.612, 2.112], [0.0, 0.0, 4.666], [10.426, 3.612, 4.666], [8.341, 7.223, 4.666], [6.256, 3.612, 4.666], [6.256, 1.204, 5.5], [8.341, 4.816, 5.5], [2.085, 1.204, 5.5], [4.17, 4.816, 5.5], [6.278, 1.211, 8.012], [8.358, 4.76, 8.03], [4.15, 4.799, 8.038], [2.051, 1.239, 8.032], [8.338, 7.216, 8.729], [6.249, 3.599, 8.898], [4.16, 7.217, 8.901], [2.088, 3.609, 8.981], [8.365, 7.218, 11.199], [6.231, 3.546, 11.42], [12.445, 7.217, 11.422], [2.03, 3.566, 11.564], [2.106, 1.103, 12.183], [8.278, 4.863, 12.196], [4.178, 4.809, 12.286], [6.188, 1.157, 12.361], [2.68, 0.81, 14.396], [8.271, 5.542, 14.399], [4.733, 5.103, 14.477], [5.427, 0.737, 14.522], [9.63, 3.11, 14.989], [6.487, 6.138, 16.148], [2.978, 4.093, 16.264], [3.839, 6.491, 16.368], [5.481, 3.614, 16.336], [9.618, 6.262, 16.424], [3.982, 1.514, 16.452], [7.988, 3.935, 16.504], [1.164, 1.304, 16.53], [6.807, 1.48, 16.542], [8.134, 0.671, 18.659], [10.937, 5.438, 18.545], [9.553, 3.074, 18.6], [5.34, 0.643, 18.605], [8.161, 5.508, 18.532], [6.751, 3.057, 18.634], [2.603, 0.675, 18.571], [5.38, 5.492, 18.488], [3.946, 3.098, 18.538], [1.186, 1.477, 20.762], [3.977, 6.269, 20.703], [2.573, 3.888, 20.71], [6.736, 1.444, 20.753], [9.553, 6.258, 20.704], [8.166, 3.878, 20.708], [3.987, 1.459, 20.706], [6.771, 6.263, 20.663], [5.342, 3.92, 20.655], [8.146, 0.663, 22.895], [10.92, 5.494, 22.902], [9.557, 3.09, 22.874], [5.363, 0.648, 22.915], [8.148, 5.462, 22.861], [6.737, 3.106, 22.771], [2.596, 0.631, 22.82], [5.373, 5.505, 22.831], [3.984, 3.056, 22.773]]}, "structure_relaxed_in_r2scan": {"lattice_angstrom": [[8.341, 0.0, 0.0], [4.17, 7.223, 0.0], [5.091, 1.683, 39.731]], "species": ["Zn", "Zn", "Zn", "Zn", "Zn", "Zn", "Zn", "Zn", "Zn", "Zn", "Zn", "Zn", "Zn", "Zn", "S", "S", "S", "S", "Cd", "Cd", "Cd", "Cd", "S", "S", "S", "S", "Cd", "Cd", "Cd", "Cd", "S", "S", "S", "S", "Cd", "Cd", "Cd", "Cd", "S", "S", "S", "S", "Cd", "Cd", "Cd", "Cd", "S", "S", "S", "S", "Cd", "Cd", "Cd", "Cd", "S", "S", "S", "S", "Cd", "Cd", "Cd", "Cd", "S", "S", "S", "S", "Cd", "Cd", "Cd", "Cd", "S", "S", "S", "S", "Zn", "Zn", "Zn", "Zn", "S", "Zn", "Zn", "Zn", "Zn", "Zn", "Zn", "Zn", "Zn", "Zn", "Zn", "Zn", "Zn", "Zn", "Zn", "Zn", "Zn", "Zn", "Zn", "Zn", "Zn", "Zn", "Zn", "Zn", "Zn", "Zn", "Zn", "Zn", "Zn", "Zn", "Zn", "Zn", "Zn", "Zn", "Zn", "Zn", "Zn"], "cartesian_positions_angstrom": [[3.004, 0.618, -14.763], [7.336, 3.033, -14.781], [8.675, 0.657, -14.749], [11.461, 5.376, -14.689], [10.03, 2.963, -14.661], [4.479, 2.99, -14.633], [5.885, 0.655, -14.69], [8.751, 5.32, -14.681], [5.783, 5.45, -14.633], [7.191, 1.712, -12.615], [3.134, 1.849, -12.574], [7.3, 5.362, -12.584], [10.143, 6.179, -12.485], [4.432, 4.658, -12.429], [2.42, 3.758, -11.441], [12.154, 7.056, -11.465], [8.194, 7.177, -11.394], [6.386, 3.586, -11.366], [2.198, 3.602, -8.917], [12.424, 7.225, -8.939], [8.277, 7.212, -8.833], [6.329, 3.626, -8.81], [2.009, 1.202, -8.066], [8.437, 4.801, -8.04], [6.198, 1.209, -8.034], [4.238, 4.84, -8.027], [6.256, 1.204, -5.5], [8.341, 4.816, -5.5], [2.085, 1.204, -5.5], [4.17, 4.816, -5.5], [0.0, 0.0, -4.666], [10.426, 3.612, -4.666], [8.341, 7.223, -4.666], [6.256, 3.612, -4.666], [0.0, 0.0, -2.112], [10.426, 3.612, -2.112], [8.341, 7.223, -2.112], [6.256, 3.612, -2.112], [6.256, 1.204, -1.277], [8.341, 4.816, -1.277], [2.085, 1.204, -1.277], [4.17, 4.816, -1.277], [6.256, 1.204, 1.277], [8.341, 4.816, 1.277], [2.085, 1.204, 1.277], [4.17, 4.816, 1.277], [0.0, 0.0, 2.112], [10.426, 3.612, 2.112], [8.341, 7.223, 2.112], [6.256, 3.612, 2.112], [0.0, 0.0, 4.666], [10.426, 3.612, 4.666], [8.341, 7.223, 4.666], [6.256, 3.612, 4.666], [6.256, 1.204, 5.5], [8.341, 4.816, 5.5], [2.085, 1.204, 5.5], [4.17, 4.816, 5.5], [6.284, 1.213, 8.03], [8.361, 4.758, 8.051], [4.149, 4.799, 8.057], [2.052, 1.242, 8.051], [8.342, 7.218, 8.72], [6.251, 3.6, 8.892], [4.166, 7.217, 8.895], [2.093, 3.611, 8.984], [8.377, 7.23, 11.208], [6.248, 3.547, 11.444], [12.474, 7.236, 11.447], [2.051, 3.58, 11.606], [2.131, 1.117, 12.194], [8.288, 4.873, 12.18], [4.2, 4.823, 12.281], [6.199, 1.154, 12.341], [2.735, 0.72, 14.395], [8.317, 5.577, 14.384], [4.658, 5.099, 14.484], [5.436, 0.68, 14.507], [9.621, 3.147, 15.012], [6.473, 6.112, 16.147], [2.967, 4.088, 16.288], [3.807, 6.504, 16.342], [5.474, 3.628, 16.321], [9.568, 6.258, 16.462], [3.992, 1.521, 16.45], [7.971, 3.972, 16.482], [1.18, 1.282, 16.465], [6.783, 1.479, 16.528], [8.142, 0.67, 18.649], [10.921, 5.446, 18.56], [9.535, 3.057, 18.582], [5.349, 0.641, 18.605], [8.147, 5.508, 18.532], [6.729, 3.08, 18.63], [2.598, 0.654, 18.518], [5.368, 5.498, 18.518], [3.948, 3.096, 18.52], [1.165, 1.456, 20.758], [3.957, 6.267, 20.694], [2.579, 3.86, 20.723], [6.723, 1.462, 20.744], [9.541, 6.244, 20.718], [8.147, 3.868, 20.72], [3.957, 1.477, 20.68], [6.768, 6.294, 20.689], [5.322, 3.889, 20.658], [8.123, 0.656, 22.9], [10.946, 5.504, 22.931], [9.567, 3.053, 22.909], [5.356, 0.666, 22.894], [8.175, 5.463, 22.898], [6.761, 3.098, 22.795], [2.58, 0.683, 22.85], [5.384, 5.529, 22.823], [3.994, 3.065, 22.812]]}}], "notes_on_the_results": {"notes": ["in cells 1 and 2 the two interfaces together are rich in the semiconductor's anions, as the search could choose among a face's endings and add atoms; a real contact with fewer to draw on could have another barrier", "at electron barriers under 0.18 eV the Fermi level is inside r²SCAN's own conduction band, whose electrons may hold the barrier up", "a negative interface energy may mean that the two crystals gain by reacting, or may come from where a free chemical potential was put in its range. The barrier is that of the arrangements found, and another search could give a different one", "the search could add or remove atoms at the chemical potentials given, as if from a reservoir, and the interface energy includes what that gained; had the two crystals been their only source, with pure elements left over, the same cells would give 0.84 J/m², or less if those elements reacted in turn", "the learned potential has this contact's own cell up to 12% from r²SCAN's, so its choice of cells, and the strain energy that the interface energy rests on, are less sure", "the calculated gap is 0.2 to 0.4 eV narrower than the measured one"]}, "run_times": ["structure search with the learned potential PET-MAD, 2 runs (94 to 115 atoms): 659 to 675 s each on 16 vCPUs (AMD EPYC).", "r²SCAN relaxation in our DFT code, 2 runs (94 to 115 atoms): 100 to 107 s each on 16 vCPUs (AMD EPYC).", "r²SCAN single point in our DFT code (94 atoms): 311 s on 16 vCPUs (AMD EPYC).", "r²SCAN single point in our DFT code (115 atoms): 185 s on 16 vCPUs (AMD EPYC)."]}